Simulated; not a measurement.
{"formula": "SrCu4Sn2", "space_group": "I4/mcm", "property": "Seebeck coefficient against doping and temperature", "of": {"carriers": "holes"}, "method": {"name": "Boltzmann equation at a constant relaxation time, on r²SCAN's bands with spin–orbit coupling", "program": "The DFT code and BoltzTraP2 26.3.1", "known_error": "In our tests on six undoped semimetals at 300 K, it had the wrong sign in four, and missed the measured coefficients by 9 to 177 μV/K. In later tests with the DFT code on ScAs and WSi₂, whose bands overlap by over 1 eV, it had the right signs, and missed their small coefficients by up to 7 μV/K. Our only test on a doped crystal whose bands overlap by over 0.1 eV in r²SCAN was Cu₃SbSe₄, which is really a semiconductor, and there it missed measured coefficients by up to 340 μV/K."}, "notes": ["Each mass is that of one parabolic band with as many holes and the same conductivity or Seebeck coefficient. Those are of the holes alone, and count the undoped crystal's own among them.", "The values without an axis are for grains of all orientations side by side.", "While one sign of carrier conducts, the coefficient depends on how the relaxation time changes with energy, and not on its length. The second set of values has scattering in proportion to the density of states, which in doped crystals missed measurements by more, nearly always falling short, and sometimes had the wrong sign. Among undoped semimetals it had the measured sign in CoSi, NbP, NbAs, TaAs and ScAs, but on r²SCAN's bands not in Fe₂VAl.", "Doping only moves the Fermi level in the static crystal's bands, which is crude at 10²¹ per cm³. Phonon drag and polarons are left out, and whether the crystal can be so doped or so heated isn't calculated."], "caution": "Some of these results are doubtful; see the notes after them.", "structure": {"cell": {"a": 8.182, "c": 7.737}, "sites": [["Sr", "4a", 0, 0, 0.25], ["Cu", "16l", 0.1334, 0.6334, 0.1605], ["Sn", "8h", 0.3372, 0.8372, 0]], "relaxed_in": "r²SCAN", "starting_structure": "a calculated one from the Materials Project"}, "values": {"net_doping_per_cm3": [1e+18, 1e+19, 1e+20, 1e+21], "seebeck_coefficient_microvolt_per_K": {"300 K": [-1, -1, -2, -4], "600 K": [-2, -2, -3, -6], "900 K": [-4, -4, -4, -8]}, "seebeck_coefficient_with_scattering_by_density_of_states_microvolt_per_K": {"300 K": [-10, -10, -10, -11], "600 K": [-15, -15, -15, -18], "900 K": [-19, -19, -19, -22]}, "seebeck_coefficient_by_axis_microvolt_per_K": {"a": {"300 K": [-2, -2, -2, -6], "600 K": [-4, -5, -5, -11], "900 K": [-8, -8, -8, -14]}, "c": {"300 K": [-1, -1, -1, 0], "600 K": [1, 1, 1, 1], "900 K": [3, 3, 3, 2]}}, "conductivity_over_relaxation_time_1e18_per_ohm_m_s": {"300 K": [440, 440, 440, 430], "600 K": [440, 440, 440, 430], "900 K": [430, 430, 430, 420]}, "conductivity_over_relaxation_time_by_axis_1e18_per_ohm_m_s": {"a": {"300 K": [430, 430, 430, 410], "600 K": [420, 420, 420, 410], "900 K": [410, 410, 410, 400]}, "c": {"300 K": [470, 470, 470, 470], "600 K": [470, 470, 470, 470], "900 K": [470, 470, 470, 470]}}, "undoped_seebeck_coefficient_microvolt_per_K": {"300 K": -1, "600 K": -2, "900 K": -4}, "undoped_seebeck_coefficient_with_scattering_by_density_of_states_microvolt_per_K": {"300 K": -10, "600 K": -15, "900 K": -19}, "undoped_seebeck_coefficient_by_axis_microvolt_per_K": {"a": {"300 K": -2, "600 K": -4, "900 K": -8}, "c": {"300 K": -1, "600 K": 1, "900 K": 3}}, "undoped_conductivity_over_relaxation_time_1e18_per_ohm_m_s": {"300 K": 440, "600 K": 440, "900 K": 430}, "undoped_conductivity_over_relaxation_time_by_axis_1e18_per_ohm_m_s": {"a": {"300 K": 430, "600 K": 420, "900 K": 410}, "c": {"300 K": 470, "600 K": 470, "900 K": 470}}, "undoped_carriers_of_each_sign_per_cm3": {"300 K": 2.5e+21, "600 K": 2.5e+21, "900 K": 2.6e+21}, "fermi_level_below_the_valence_band_top_eV": {"300 K": [0.99, 0.99, 0.99, 1.05], "600 K": [0.98, 0.99, 0.99, 1.05], "900 K": [0.98, 0.98, 0.99, 1.04]}, "conductivity_mass_in_electron_masses": {"300 K": [0.35, 0.35, 0.35, 0.38], "600 K": [0.36, 0.36, 0.37, 0.39], "900 K": [0.38, 0.38, 0.38, 0.41]}, "seebeck_mass_in_electron_masses": {"300 K": [0.79, 0.79, 0.77, 0.68], "600 K": [0.77, 0.77, 0.76, 0.73], "900 K": [0.76, 0.76, 0.76, 0.75]}, "overlap_of_these_bands_eV": 1.53}, "ground_state": {"method": "r²SCAN", "program": "dft", "energy_above_hull_meV_per_atom": 34, "magnetic_order": "none"}, "notes_on_the_results": {"notes": ["The undoped crystal's own electrons and holes change the coefficient by 10 μV/K or more up to 10²¹ per cm³ at 300 K, up to 10²¹ at 600 K and up to 10²¹ at 900 K, and the second set's often at heavier doping and lower temperature too. Those values, of which some even have their sign reversed, hang on the overlap, and on giving electrons and holes the same relaxation time. r²SCAN can close a real gap.", "The bands have an overlap of 1.53 eV, against an overlap of 1.62 eV without spin–orbit coupling. A narrow gap or an overlap can change much with the method, and these results with it.", "Within 0.3 eV of their top, the valence bands have maxima at a point near k = (0, 0, 0.86) (2 valleys). Here k is in the reciprocal axes of the conventional cell. Valleys with a barrier of under 15 meV between them count as one.", "BoltzTraP2 interpolated the bands from 672 k-points that symmetry leaves distinct, and misses further points in and around the overlap by about 11 meV.", "If the real crystal has a gap, even HSE06 may leave it too narrow or closed, since the structure was relaxed without one, which can move the bonds that set it.", "The undoped values hang on the overlap, and the coefficient above all on the assumption that electrons and holes have the same relaxation time.", "No doping that was calculated gives the coefficient the carriers' own sign, so they have no power factor."]}, "run_times": {"this_property": ["r²SCAN+SOC single point with band energies, 6 runs (14 atoms, 192 k-points): from 33 s (bands at 27 k-points) to 1.9 min (bands at 159 k-points) on 16 vCPUs (AMD EPYC), summing to 8.3 min.", "BoltzTraP2, band interpolation and Boltzmann transport (14 atoms, 13 bands, 672 irreducible k-points): 18 s on 4 vCPUs (AMD EPYC).", "BoltzTraP2, band interpolation and search for valleys (14 atoms, 13 bands, 672 irreducible k-points): 12 s on 4 vCPUs (AMD EPYC).", "Together these used 2.2 vCPU-hours."]}}